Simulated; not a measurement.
{"title": "First ligand exchange, on hydroxylated rutile SnO₂(110), with 4.7 terminal OH and 4.7 bridging OH per nm²: Sn(OMe)₄ monomer binds at O–H and loses OMe as MeOH", "sort": "first ligand exchange", "process": "Steps of this sort occur in a precursor's half-cycle of atomic layer deposition. These molecules and this surface are one of many combinations that were calculated for comparison, and need not be a working process.", "equation": "O–H* + Sn(OMe)₄ → O–Sn(OMe)₃* + MeOH", "notation": "A star marks what is bound to the surface. OMe is methoxo. Sn(OMe)₄ arrives as a monomer. Such compounds can form dimers or chains, and the energies leave out what it takes to part those.", "surface": "hydroxylated rutile SnO₂(110), with 4.7 terminal OH and 4.7 bridging OH per nm²", "molecules": ["Sn(OMe)₄, tetramethoxotin", "MeOH, methanol"], "series": [{"series": "on several surfaces: Sn(OMe)₄ monomer binds at X–H and loses OMe as MeOH", "what_changes": "the surface", "here": "hydroxylated rutile SnO₂(110), with 4.7 terminal OH and 4.7 bridging OH per nm²"}, {"series": "on hydroxylated rutile SnO₂(110), with 4.7 terminal OH and 4.7 bridging OH per nm²: SnL₄ binds at O–H and loses L as HL", "what_changes": "the ligand L", "here": "OMe (monomer)"}, {"series": "on hydroxylated rutile SnO₂(110), with 4.7 terminal OH and 4.7 bridging OH per nm²: Sn(OMe)₄ monomer loses one OMe after another, the first as it arrives from the gas", "what_changes": "the number of ligands already lost", "here": 0}], "method": {"slab": "The slab was cut from the bulk crystal, with 4 trilayers, of which the lowest 2 are held. Water was split on it, at places that were sought with the learned potential PET-MAD and ranked in r²SCAN+rVV10. Its back has the same ending, which is held too. The cell has r²SCAN+rVV10's own lattice constants. Binding on this face changes with the number of layers. On the bare slab, split water is bound about 0.1 eV (6%) more weakly than with five or six. For this record DFT relaxed all but the 90 held atoms of the slab's 180 (Sn₄₈H₂₄O₁₀₈), in a periodic cell of 11.71 by 11.71 Å at 70° (1.29 nm²) that is 35 Å high.", "dft": "Plane-wave PAW DFT in our DFT code, with a cutoff of 540 eV (around which the plane waves fade out), the Γ point alone, Gaussian smearing of 0.01 eV and a dipole correction. Each gas is one molecule in a box, at the same cutoff. Structures were converged on r²SCAN+rVV10's own forces, to 0.03 eV/Å unless a doubt says otherwise, by our optimiser, in which a learned potential only chooses the next point. Each energy is then a single point with a search for lower electronic states, magnetic ones included. The values in HSE06-D3(BJ), rev-vdW-DF2, RPBE and ωB97M-V are such single points on r²SCAN+rVV10's structures, and not those methods' own minima or saddles. RPBE has no dispersion term, so can put a state that dispersion binds, as it does a large adsorbed molecule, far too high.", "search": "Paths were searched with the potential PET-MAD (PET-MAD-S 1.6, learned from r²SCAN without spin), with D3(BJ) added. From 28 choices of reacting atoms it relaxed 224 poses with the bonds half made, tried to climb from 33 of them to saddles, and drove the bonds from 20 other starts, and found 33 paths, repeats included. The choices were of these sorts: at an OH bonded to one Sn, with that group's own hydrogen; at an OH bonded to two Sn, with that group's own hydrogen; at an OH bonded to two Sn, with the proton of a neighbour, an OH bonded to one Sn; at an OH bonded to one Sn, with the proton of a neighbour, an OH bonded to one Sn; at an OH bonded to one Sn, with the proton of a neighbour, an OH bonded to two Sn; at an OH bonded to two Sn, with the proton of a neighbour, an OH bonded to two Sn; at an OH bonded to two Sn, with that group's own hydrogen, from a start that also touches an OH bonded to one Sn; at an OH bonded to one Sn, with that group's own hydrogen, from a start that also touches an OH bonded to two Sn; and 3 more. A second learned potential made 192 further searches for saddles and relaxed 200 poses of the adsorbed gas. The path that is given began as the second potential's proposal. 8 of the lowest paths were then tried in DFT. The record gives one that runs downhill from the gas if there is one, and otherwise the lowest, preferring those without side reactions. Each saddle has a negative curvature in DFT, and was followed down on both sides. A lower path, or another reaction altogether, may exist. Any barrier between the gas and the path's start wasn't searched for in DFT.", "zero_point_terms": "They are harmonic, from the vibrations of 16 atoms at and around the reacting bonds, with all the others held. Each is for r²SCAN+rVV10's own states, and needn't suit a method whose value is between others. None is given for a value whose free molecule isn't wholly among those atoms.", "warnings": "The optimiser's points go through the program's interface for dynamics, which can warn of a trajectory's energy whenever the search jumps to an unrelated structure. A real change of electronic state at a given structure shows against its single point, and is then listed as a doubt."}, "known_errors": ["This sort of step missed our check against measurements. Against 4 measured apparent activation energies, of silanes with silica's OH and of water with Al–CH₃, with zero-point terms added, r²SCAN+rVV10 was off by 0.27 eV on average (31% of their mean size), and too low in 2. On the same structures the error was 0.26 eV (30%) in HSE06-D3(BJ), 0.28 eV (33%) in rev-vdW-DF2, 0.48 eV (56%) in RPBE. Of 5 differences over 0.3 eV between those cases, r²SCAN+rVV10 had the right sign in 3, and was off by 0.45 eV (55%) on average. One reference was measured in supercritical CO₂, and one is our slope through two measured rates. No barrier of a metal precursor, or on a nitride, was checked. As a rough test of energies, one molecule's ligand exchanges in r²SCAN+rVV10 released this share of a whole cycle's measured heat, which includes the film's condensation: 72% for Al₂O₃.", "In 97 random steps of this kind, searched with one potential, a second search with twice the tries found a path more than 0.1 eV lower, or one with no barrier, in 16, where barriers averaged 0.9 eV. Three slower ones hadn't ended, and neither search can find a mechanism that wasn't among its routes.", "On our structures, mostly of non-metals, VASP's single points repeated 133 of r²SCAN+rVV10's barriers to 0.008 eV on average (1% of their mean size), and 159 reaction energies to 0.012 eV (1%). A finer k-mesh moved such values by under 0.01 eV on average (under 1%), and by 0.17 eV at most.", "Energies are electronic ones, extrapolated to no smearing, with no zero-point, thermal or entropy terms and no spin–orbit coupling. They hold for this slab and coverage, and the slab's size wasn't varied for this case."], "doubts": ["Some of these results are doubtful; see the notes after them."], "reacting_bonds": {"site_and_mechanism": "at an OH bonded to two Sn, with the proton of a neighbour, an OH bonded to two Sn", "bonds_to_form": ["H168–O188", "Sn181–O161"], "bonds_to_break": ["O160–H168"], "bonds_free_to_break_or_stay": ["Sn181–O188"]}, "outcome": "One saddle was found on the path. The path's largest rise is from intermediate 1 to the products apart.", "values": [{"quantity": "barrier", "definition": "The energy of the saddle less that of intermediate 1.", "eV": {"r²SCAN+rVV10": 0.49, "HSE06-D3(BJ)": 0.52, "rev-vdW-DF2": 0.42, "RPBE": 0.37, "ωB97M-V": 0.45}, "agreement": "The slab's 4 methods with dispersion span 0.10 eV, or 20% of r²SCAN+rVV10's value.", "zero_point_term_to_add_eV": {"r²SCAN+rVV10": 0.02}}, {"quantity": "saddle's energy from the gas", "definition": "The energy of the saddle less that of the reactants apart. It's negative where the saddle lies below the gas's level.", "eV": {"r²SCAN+rVV10": -1.5, "HSE06-D3(BJ)": -1.44, "rev-vdW-DF2": -1.12, "RPBE": 0.56, "ωB97M-V": -1.48}, "agreement": "The slab's 4 methods with dispersion agree on the sign, and span 0.38 eV, or 25% of r²SCAN+rVV10's value. RPBE, without dispersion, has the opposite sign to r²SCAN+rVV10."}, {"quantity": "reverse barrier", "definition": "The energy of the saddle less that of the path's end.", "eV": {"r²SCAN+rVV10": 0.02, "HSE06-D3(BJ)": 0.02, "rev-vdW-DF2": 0.02, "RPBE": 0.0, "ωB97M-V": 0.02}, "agreement": "The slab's 4 methods with dispersion span 0.00 eV.", "zero_point_term_to_add_eV": {"r²SCAN+rVV10": -0.02}}, {"quantity": "largest rise", "definition": "Each method's own largest rise from one state to a later one, between the reactants and the products, among the states that it calculated. In r²SCAN+rVV10 it's from intermediate 1 to the products apart.", "eV": {"r²SCAN+rVV10": 1.2, "HSE06-D3(BJ)": 1.09, "rev-vdW-DF2": 1.06, "RPBE": 0.56, "ωB97M-V": 1.05}, "agreement": "The slab's 4 methods with dispersion span 0.15 eV, or 12% of r²SCAN+rVV10's value.", "zero_point_term_to_add_eV": {"r²SCAN+rVV10": -0.05}}, {"quantity": "adsorption energy", "definition": "The energy of intermediate 1 less that of the reactants apart. It's negative where the gas binds. The value includes a change of the surface's own, in which O161–H167 parted. Only places near the reacting sites were searched.", "eV": {"r²SCAN+rVV10": -1.99, "HSE06-D3(BJ)": -1.96, "rev-vdW-DF2": -1.53, "RPBE": 0.19, "ωB97M-V": -1.93}, "agreement": "The slab's 4 methods with dispersion agree on the sign, and span 0.46 eV, or 23% of r²SCAN+rVV10's value. RPBE, without dispersion, has the opposite sign to r²SCAN+rVV10."}, {"quantity": "reaction energy", "definition": "The energy of the products apart less that of the reactants apart. It's negative where the step releases energy. The surface after was relaxed from this path's end, and may not be in its lowest form.", "eV": {"r²SCAN+rVV10": -0.79, "HSE06-D3(BJ)": -0.86, "rev-vdW-DF2": -0.47, "RPBE": 0.39, "ωB97M-V": -0.88}, "agreement": "The slab's 4 methods with dispersion agree on the sign, and span 0.41 eV, or 52% of r²SCAN+rVV10's value. RPBE, without dispersion, has the opposite sign to r²SCAN+rVV10."}, {"quantity": "reaction energy to the lowest product found", "definition": "The same equation's energy, to the lowest product of a separate search over sites and conformers, which a learned potential proposed and DFT relaxed. No path to that product was calculated. This case's series take this value. Its route or site, before it relaxed: at an OH bonded to one Sn, with that group's own hydrogen. In it O174 is bonded to Sn181 and Sn144; Sn181 is bonded to O188, O174, O193, O198 and O172.", "eV": {"r²SCAN+rVV10": -1.21, "HSE06-D3(BJ)": -1.26, "rev-vdW-DF2": -0.9, "RPBE": -0.01, "ωB97M-V": -1.2}, "agreement": "The slab's 4 methods with dispersion agree on the sign, and span 0.36 eV, or 30% of r²SCAN+rVV10's value."}, {"quantity": "reaction energy before anything leaves", "definition": "The energy of the path's end less that of the reactants apart.", "eV": {"r²SCAN+rVV10": -1.52, "HSE06-D3(BJ)": -1.46, "rev-vdW-DF2": -1.13, "RPBE": 0.55, "ωB97M-V": -1.5}, "agreement": "The slab's 4 methods with dispersion agree on the sign, and span 0.39 eV, or 26% of r²SCAN+rVV10's value. RPBE, without dispersion, has the opposite sign to r²SCAN+rVV10."}, {"quantity": "desorption energy of what leaves", "definition": "The energy of the products apart less that of the path's end. It includes the surface's relaxation afterwards, and no barrier to it was searched for.", "eV": {"r²SCAN+rVV10": 0.74, "HSE06-D3(BJ)": 0.6, "rev-vdW-DF2": 0.66, "RPBE": -0.17, "ωB97M-V": 0.62}, "agreement": "The slab's 4 methods with dispersion agree on the sign, and span 0.14 eV, or 19% of r²SCAN+rVV10's value. RPBE, without dispersion, has the opposite sign to r²SCAN+rVV10.", "zero_point_term_to_add_eV": {"r²SCAN+rVV10": -0.08}}], "rate_constants": {"about": "log₁₀ of rates in s⁻¹ over one saddle at one site, by harmonic transition-state theory. Each takes its method's energies, and r²SCAN+rVV10's quantum vibrations of the atoms that the zero-point terms cover, with those under 50 cm⁻¹ raised to that. The spread is that of the methods with dispersion. It isn't the whole error, since tunnelling, other paths, anharmonic motion and the other atoms' entropy are left out. None is given where a barrier is too low for the theory, or from a molecule that the method binds by under 3kT. They haven't been checked against measurements, and aren't rates of growth or etching.", "tables": [{"of": "From intermediate 1 over the saddle. The molecule can desorb instead, so this doesn't rank gases by how readily they react. The products lie above this saddle, so the whole step can be far slower.", "rates": [{"celsius": 100, "log10_per_second": {"r²SCAN+rVV10": 5.8, "HSE06-D3(BJ)": 5.4, "rev-vdW-DF2": 6.8, "RPBE": null, "ωB97M-V": 6.3}, "spread_in_decades": 1.4}, {"celsius": 200, "log10_per_second": {"r²SCAN+rVV10": 7.3, "HSE06-D3(BJ)": 7.0, "rev-vdW-DF2": 8.1, "RPBE": null, "ωB97M-V": 7.7}, "spread_in_decades": 1.1}, {"celsius": 300, "log10_per_second": {"r²SCAN+rVV10": 8.3, "HSE06-D3(BJ)": 8.0, "rev-vdW-DF2": 8.9, "RPBE": null, "ωB97M-V": 8.6}, "spread_in_decades": 0.9}, {"celsius": 400, "log10_per_second": {"r²SCAN+rVV10": 9.0, "HSE06-D3(BJ)": 8.7, "rev-vdW-DF2": 9.5, "RPBE": null, "ωB97M-V": 9.2}, "spread_in_decades": 0.8}]}]}, "notes": ["Where two minima follow each other on the path, the saddle between them wasn't located. They can differ in conformation or in bonding."], "states": {"about": "All of these are r²SCAN+rVV10's, unless a key names another method. An atom's number is its place in the cell, and a bonded neighbour is any atom within about 1.3 times the sum of the covalent radii, which at a saddle can be a mere contact. Energies count from the surface before the step, with any arriving gas far away. An imaginary wavenumber is from DFT's curvature along a direction that the optimiser's model gave, so its size is a lower limit. Stiff vibrations are the harmonic ones above 1300 cm⁻¹, of the atoms around the reacting bonds alone. A slab's gap and edges are those of the whole thin slab at its k-points, surface states and underside included, so they aren't the material's own. Where a molecule has no bound empty level, its LUMO is a state of its box. The dipole is the whole cell's, and is positive where its positive end is on top.", "in_order": [{"state": "the surface before the step", "is": "a minimum", "lengths_Å": {"O160–H168": 1.0}, "stiff_vibrations_per_cm": [2993, 3014], "bonded_neighbours_Å": {"O160": "H168 1.00, Sn145 2.10, Sn150 2.11", "O161": "H167 1.00, Sn150 2.10, Sn147 2.11", "H168": "O160 1.00"}, "bader_charges_e": {"O160": -1.27, "O161": -1.27, "H168": 0.64}, "gap_eV": {"r²SCAN+rVV10": 2.29, "HSE06-D3(BJ)": 3.39}, "band_edges_from_the_vacuum_eV": {"r²SCAN+rVV10": {"highest_filled": -7.49, "lowest_empty": -5.2}, "HSE06-D3(BJ)": {"highest_filled": -8.39, "lowest_empty": -5.0}}, "dipole_e_Å": -0.01}, {"state": "the arriving gas", "is": "a molecule of SnC₄H₁₂O₄", "lengths_Å": {"Sn181–O188": 1.95}, "stiff_vibrations_per_cm": [1474, 1494, 1500, 2990, 3048, 3079], "bonded_neighbours_Å": {"Sn181": "O198 1.95, O183 1.95, O188 1.95, O193 1.95", "O188": "C187 1.43, Sn181 1.95"}, "bader_charges_e": {"Sn181": 2.44, "O188": -1.17}, "homo_lumo_gap_eV": {"r²SCAN+rVV10": 4.47, "HSE06-D3(BJ)": 5.69}}, {"state": "the path's start", "is": "a minimum", "energy_eV": -1.99, "lengths_Å": {"H168–O188": 1.7, "Sn181–O161": 2.03, "O160–H168": 1.0, "Sn181–O188": 2.01}, "other_bonds_since_the_reactants": "H167–O174 formed, and O161–H167 parted"}, {"state": "intermediate 1", "is": "a minimum", "energy_eV": -1.99, "lengths_Å": {"H168–O188": 1.7, "Sn181–O161": 2.03, "O160–H168": 1.0, "Sn181–O188": 2.01}, "stiff_vibrations_per_cm": [1473, 1485, 1500, 2981, 3049, 3088, 3106, 3108], "bonded_neighbours_Å": {"O160": "H168 1.00, Sn150 2.07, Sn145 2.08", "O161": "Sn181 2.03, Sn150 2.08, Sn147 2.09", "H168": "O160 1.00", "Sn181": "O198 1.97, O188 2.01, O161 2.03, O193 2.04, O183 2.05", "O188": "C187 1.42, Sn181 2.01"}, "bader_charges_e": {"O160": -1.31, "O161": -1.32, "H168": 0.67, "Sn181": 2.53, "O188": -1.2}, "gap_eV": {"r²SCAN+rVV10": 1.74, "HSE06-D3(BJ)": 2.76}, "dipole_e_Å": 0.33, "other_bonds_since_the_reactants": "H167–O174 formed, and O161–H167 parted"}, {"state": "the saddle", "is": "a saddle", "energy_eV": -1.5, "lengths_Å": {"H168–O188": 0.99, "Sn181–O161": 1.99, "O160–H168": 2.06, "Sn181–O188": 2.21}, "angles_deg": {"O160–H168–O188": 119, "Sn181–O188–H168": 113, "O188–Sn181–O161": 98}, "imaginary_wavenumber_per_cm": 202, "bonded_neighbours_Å": {"O160": "Sn150 1.99, Sn145 2.00", "O161": "Sn181 1.99, Sn147 2.11, Sn150 2.13", "H168": "O188 0.99", "Sn181": "O198 1.97, O161 1.99, O193 2.00, O183 2.02, O188 2.21", "O188": "H168 0.99, C187 1.45, Sn181 2.21"}, "bader_charges_e": {"O160": -1.27, "O161": -1.32, "H168": 0.66, "Sn181": 2.52, "O188": -1.18}, "gap_eV": {"r²SCAN+rVV10": 2.13, "HSE06-D3(BJ)": 3.19}, "dipole_e_Å": 0.66, "other_bonds_since_the_reactants": "H167–O174 formed, and O161–H167 parted"}, {"state": "the path's end", "is": "a minimum", "energy_eV": -1.52, "lengths_Å": {"H168–O188": 1.01, "Sn181–O161": 1.99, "O160–H168": 2.49, "Sn181–O188": 2.19}, "bonded_neighbours_Å": {"O160": "Sn150 1.99, Sn145 1.99", "O161": "Sn181 1.99, Sn147 2.11, Sn150 2.12", "H168": "O188 1.01", "Sn181": "O198 1.97, O161 1.99, O193 2.01, O183 2.01, O188 2.19", "O188": "H168 1.01, C187 1.45, Sn181 2.19"}, "bader_charges_e": {"O160": -1.26, "O161": -1.32, "H168": 0.66, "Sn181": 2.53, "O188": -1.2}, "gap_eV": {"r²SCAN+rVV10": 2.06, "HSE06-D3(BJ)": 3.12}, "dipole_e_Å": 0.65, "other_bonds_since_the_reactants": "H167–O174 formed, and O161–H167 parted"}, {"state": "the surface after the step", "is": "a minimum", "lengths_Å": {"Sn181–O161": 2.01}, "stiff_vibrations_per_cm": [1352, 2955], "bonded_neighbours_Å": {"O160": "Sn145 1.99, Sn150 1.99", "O161": "Sn181 2.01, Sn147 2.06, Sn150 2.08", "Sn181": "O183 1.96, O198 1.98, O161 2.01, O193 2.03, O170 2.20"}, "bader_charges_e": {"O160": -1.25, "O161": -1.31, "Sn181": 2.51}, "gap_eV": {"r²SCAN+rVV10": 1.8, "HSE06-D3(BJ)": 2.85}, "band_edges_from_the_vacuum_eV": {"r²SCAN+rVV10": {"highest_filled": -6.51, "lowest_empty": -4.71}, "HSE06-D3(BJ)": {"highest_filled": -7.35, "lowest_empty": -4.5}}, "dipole_e_Å": 0.34, "other_bonds_since_the_reactants": "H167–O174 and O170–Sn181 formed, and O161–H167 parted"}, {"state": "the leaving gas", "is": "a molecule of CH₄O", "lengths_Å": {"H168–O188": 0.96}, "stiff_vibrations_per_cm": [1376, 1475, 1495, 1508, 2989, 3037, 3113, 3832], "bonded_neighbours_Å": {"H168": "O188 0.96", "O188": "H168 0.96, C187 1.42"}, "bader_charges_e": {"H168": 0.56, "O188": -1.11}, "homo_lumo_gap_eV": {"r²SCAN+rVV10": 6.43, "HSE06-D3(BJ)": 7.07}}]}, "structures": {"about": "Positions in Å of the reacting groups and the atoms that hold them, with the vacuum along +z. The slab is periodic in its plane, so two bonded atoms may be printed a cell apart. The minima and saddles are r²SCAN+rVV10's.", "the path's start": "Sn145 3.91 2.78 18.46; Sn147 -1.32 -0.87 18.48; Sn150 1.27 0.96 18.44; O160 2.58 1.85 19.77; O161 -0.03 0.09 19.81; H168 2.63 1.47 20.69; Sn181 0.06 0.35 21.82; C182 0.05 3.02 23.00; O183 -0.23 2.38 21.75; H184 -0.33 2.44 23.85; H185 -0.44 4.00 23.01; H186 1.13 3.16 23.12; C187 2.80 0.07 23.05; O188 2.00 0.76 22.10; H189 2.72 -1.02 22.94; H190 2.52 0.35 24.07; H191 3.84 0.35 22.88; C192 -0.05 -2.52 22.99; O193 0.39 -1.66 21.94; H194 -1.14 -2.56 23.02; H195 0.33 -3.52 22.77; H196 0.32 -2.19 23.96; C197 -2.59 0.85 23.19; O198 -1.43 0.05 23.07; H199 -2.42 1.90 22.91; H200 -2.92 0.82 24.23; H201 -3.39 0.46 22.55", "the saddle": "Sn145 3.86 2.75 18.50; Sn147 -1.31 -0.86 18.46; Sn150 1.32 0.99 18.46; O160 2.62 1.80 19.74; O161 0.00 0.05 19.84; H168 2.71 0.38 21.24; Sn181 0.02 0.24 21.82; C182 -0.38 2.84 23.24; O183 -0.13 2.24 21.97; H184 -0.71 2.12 23.99; H185 -1.17 3.59 23.13; H186 0.52 3.34 23.60; C187 2.74 1.76 22.63; O188 2.20 0.54 22.07; H189 3.82 1.68 22.61; H190 2.39 1.82 23.66; H191 2.42 2.62 22.05; C192 -0.07 -2.56 23.05; O193 0.62 -1.64 22.20; H194 -1.11 -2.66 22.77; H195 0.43 -3.53 22.93; H196 0.00 -2.24 24.09; C197 -2.78 0.57 22.88; O198 -1.55 -0.13 22.94; H199 -2.67 1.61 22.57; H200 -3.22 0.56 23.89; H201 -3.46 0.08 22.19", "the path's end": "Sn145 3.86 2.76 18.49; Sn147 -1.31 -0.86 18.47; Sn150 1.32 0.99 18.46; O160 2.61 1.83 19.73; O161 0.01 0.05 19.83; H168 2.90 -0.01 21.38; Sn181 0.12 0.22 21.81; C182 -0.16 2.86 23.19; O183 0.02 2.23 21.92; H184 -0.51 2.17 23.96; H185 -0.90 3.65 23.09; H186 0.78 3.31 23.52; C187 2.92 1.60 22.55; O188 2.29 0.39 22.08; H189 4.00 1.49 22.41; H190 2.69 1.70 23.60; H191 2.57 2.45 21.97; C192 -0.08 -2.59 23.02; O193 0.61 -1.70 22.14; H194 -1.14 -2.66 22.78; H195 0.38 -3.58 22.90; H196 0.03 -2.26 24.06; C197 -2.64 0.63 22.94; O198 -1.41 -0.08 23.00; H199 -2.52 1.68 22.64; H200 -3.09 0.62 23.94; H201 -3.32 0.16 22.23"}, "notes_on_the_results": {"doubts": ["By the path's start, O161–H167 parted too. The equation doesn't show that, and the energies include it.", "Another proposed path, which might be lower, came to nothing in DFT. It reacted in another way first.", "One of the potential's lowest adsorbed complexes reacted as DFT relaxed it, by this step or another, so there may be a way with no barrier, or a deeper well before the saddle."]}, "run_times": ["search for the step's paths with the learned potential PET-MAD and D3(BJ) (201 atoms): 10,022 s on 16 vCPUs (AMD EPYC).", "first guesses at the step's saddles with the learned potential PET-MAD and D3(BJ) (201 atoms): 806 s on 16 vCPUs (AMD EPYC).", "searches for saddles and their ends with a learned potential, and not DFT, 3 runs (201 atoms): 31 to 401 s each on one shared H100.", "turning groups about their bonds, with no energies: 5 s on 4 vCPUs (Intel Xeon).", "relaxations with a learned potential, and not DFT, 2 runs (195 to 201 atoms): 53 to 81 s each on one shared H100.", "checks of the proposed structures with the learned potential PET-MAD and D3(BJ), 2 runs (201 atoms): 120 to 852 s each on 8 vCPUs (AMD EPYC, Intel Xeon).", "r²SCAN+rVV10 relaxation in our DFT code, with the learned potential PET-MAD choosing the steps, 11 runs (180 to 201 atoms): 66 to 803 s each on 16 vCPUs (AMD EPYC, Intel Xeon).", "r²SCAN+rVV10 single point in our DFT code, with a search for lower electronic states, 15 runs (180 to 201 atoms): 104 to 376 s each on 16 vCPUs (AMD EPYC, Intel Xeon, Intel Xeon 6975P-C).", "r²SCAN+rVV10 relaxation of a molecule in our DFT code, with the learned potential PET-MAD choosing the steps (21 atoms): 25 s on 16 vCPUs (AMD EPYC).", "r²SCAN+rVV10 single point of a molecule in our DFT code, with a search for lower electronic states (21 atoms): 61 s on 16 vCPUs (Intel Xeon).", "r²SCAN+rVV10 search for saddles and their ends in our DFT code, with the learned potential PET-MAD choosing the steps (201 atoms): 10,012 s on 16 vCPUs (AMD EPYC).", "search for the lowest product with the learned potential PET-MAD and D3(BJ) (201 atoms): 1,310 s on 16 vCPUs (AMD EPYC).", "r²SCAN+rVV10 relaxation of a molecule in our DFT code, with the learned potential PET-MAD choosing the steps, 2 runs (6 atoms): 27 to 142 s each on 8 vCPUs (AMD EPYC, Intel Xeon).", "r²SCAN+rVV10 single point of a molecule in our DFT code, with a search for lower electronic states, 2 runs (6 atoms): 22 to 128 s each on 8 vCPUs (AMD EPYC, Intel Xeon).", "rev-vdW-DF2 single point in our DFT code, with a search for lower electronic states, 2 runs (180 to 195 atoms): 72 to 101 s each on 16 vCPUs (AMD EPYC).", "RPBE single point in our DFT code, with a search for lower electronic states, 2 runs (180 to 195 atoms): 91 to 184 s each on 16 vCPUs (AMD EPYC, Intel Xeon).", "HSE06-D3(BJ) single point in our DFT code, with a search for lower electronic states (195 atoms): 20 s on one H100.", "ωB97M-V single point in our DFT code, with a search for lower electronic states, 2 runs (180 to 195 atoms): 35 to 46 s each on one H100.", "rev-vdW-DF2 single point of a molecule in our DFT code, with a search for lower electronic states (21 atoms): 173 s on 16 vCPUs (Intel Xeon).", "RPBE single point of a molecule in our DFT code, with a search for lower electronic states (21 atoms): 27 s on 16 vCPUs (Intel Xeon).", "HSE06-D3(BJ) single point of a molecule in our DFT code, with a search for lower electronic states (21 atoms): 75 s on 16 vCPUs (Intel Xeon).", "ωB97M-V single point of a molecule in our DFT code, with a search for lower electronic states (21 atoms): 92 s on 16 vCPUs (AMD EPYC).", "rev-vdW-DF2 single point of a molecule in our DFT code, with a search for lower electronic states (6 atoms): 23 s on 8 vCPUs (Intel Xeon).", "RPBE single point of a molecule in our DFT code, with a search for lower electronic states (6 atoms): 14 s on 8 vCPUs (Intel Xeon).", "HSE06-D3(BJ) single point of a molecule in our DFT code, with a search for lower electronic states (6 atoms): 24 s on 8 vCPUs (Intel Xeon).", "ωB97M-V single point of a molecule in our DFT code, with a search for lower electronic states (6 atoms): 50 s on 8 vCPUs (AMD EPYC).", "HSE06-D3(BJ) single point in our DFT code, with a search for lower electronic states (180 atoms): 17 s on one H200.", "rev-vdW-DF2 single points on 4 structures in our DFT code, with a search for lower electronic states (201 atoms): 295 s on 16 vCPUs (AMD EPYC).", "RPBE single points on 4 structures in our DFT code, with a search for lower electronic states (201 atoms): 312 s on 16 vCPUs (AMD EPYC).", "HSE06-D3(BJ) single points on 4 structures in our DFT code, with a search for lower electronic states (201 atoms): 77 s on one H100.", "ωB97M-V single points on 4 structures in our DFT code, with a search for lower electronic states (201 atoms): 178 s on one H100.", "r²SCAN+rVV10 force constants by finite differences in our DFT code, 6 runs (21 to 201 atoms): 478 to 3,877 s each on 16 vCPUs (AMD EPYC, AMD EPYC 9755, Intel Xeon).", "r²SCAN+rVV10 force constants by finite differences in our DFT code (6 atoms): 142 s on 8 vCPUs (Intel Xeon)."]}